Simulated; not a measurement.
{"formula": "SrCuSb", "space_group": "P6_3/mmc", "property": "point defect", "of": {"defect": "interstitial Sr"}, "method": {"name": "HSE06 supercell at one k-point, with the atoms held where r²SCAN+rVV10 left them after a search in PBEsol, and corrected for its size", "program": "VASP 6.6.1, with our DFT code for the band gap and the permittivities, and pydefect 0.10.1 for the correction", "known_error": "This sort of defect wasn't checked systematically, but donors' levels deeper than 0.1 eV were 0.3 eV from measured ones on average, and anion vacancies' 0.5 eV; those tests had no host whose gap r²SCAN closes."}, "notes": ["Only its likeliest places were calculated, so a lower one may have been missed. Only the nearest neighbours are listed, so longer bonds may be left out."], "caution": "Some of these results are doubtful; see the notes after them.", "values": {"host_band_gap_eV": 0.4, "further_charges_may_be_stable": true}, "structure": {"cell": {"a": 4.494, "c": 8.806}, "sites": [["Sr", "2a", 0, 0, 0], ["Cu", "2c", "1/3", "2/3", 0.25], ["Sb", "2d", "1/3", "2/3", 0.75]], "relaxed_in": "r²SCAN+rVV10", "starting_structure": "a calculated one from the Materials Project"}, "ground_state": {"method": "r²SCAN+rVV10", "program": "our DFT code", "energy_above_hull_meV_per_atom": 0, "magnetic_order": "none"}, "notes_on_the_results": {"notes": ["Charges from +2 to 0 were calculated, in a supercell of 48 atoms whose images lie 11.8 Å apart. There, at one mean-value k-point, away from Γ, VASP relaxed seven defect structures with PBEsol, and then, with r²SCAN+rVV10, the best at each charge that the defect held. A relaxation stops, often at its first step in the second functional, once it is predicted to gain under 4 meV more in the first or 8 meV in the second, and that gain is counted. One that runs out of steps may have up to 50 meV left. The size correction (after Kumagai and Oba) uses a static permittivity of 16.2 to 18.4 by axis. That permittivity may not be converged.", "VASP then ran HSE06 on three of the defect's structures and on the perfect cell, with the atoms held. Those are the states that were stable in r²SCAN or might become so, and the hybrid hasn't tested any other charge. The valence-band top is the perfect cell's highest level, moved by r²SCAN's step from its k-point to the true top, and the gap of 0.4 eV is HSE06's by our DFT code. Spin–orbit coupling is left out, and may narrow that gap by up to a few tenths of an eV.", "A carrier is widely spread in the hybrid. In so small a cell its exchange with itself and the size correction then make its level too deep, so that isn't settled.", "As the Fermi level rises through the gap, the defect's charge goes from +2 to +1, then 0. (+2/+1) isn't settled, and came out 0.02 eV above the valence-band top and 0.39 eV below the conduction-band bottom. (+1/0) isn't settled, and came out 0.29 eV above the valence-band top and 0.11 eV below the conduction-band bottom. No negative state was found to be stable in the gap.", "Counting from the valence-band top, the study from r²SCAN+rVV10's energies, in the same gap, has (+2/+1) at 0.04 eV; (+1/0) at 0.30 eV.", "At a charge of +2, it has 1 Cu at 2.82 Å, 4 Sb at 3.04 to 3.09 Å and 3 Sr at 3.13 Å, and one Cu atom has moved 1.4 Å away from it. At a charge of +1, with one unpaired electron and 38% of the atoms' spin on three Sr and one Cu, it has 1 Cu at 2.84 Å, 3 Sr at 3.07 to 3.13 Å and 4 Sb at 3.07 to 3.10 Å, and one Cu atom has moved 1.4 Å away from it. At a charge of 0, it has 1 Cu at 2.85 Å, 3 Sr at 3.02 to 3.10 Å and 4 Sb at 3.08 to 3.12 Å, and one Cu atom has moved 1.3 Å away from it.", "At a charge of +1 and 0 a carrier has a wide orbital, which in so small a cell gains up to 0.11 eV too much by exchange with itself, so it may be bound that much less.", "No run was made at a negative charge, since the search stops where PBEsol shows no level of the defect's own for more electrons, so such a state isn't ruled out. That near the valence-band top, and at so high a charge, (+2/+1) may not lie in the gap at all, given the error of the correction for the cell's size.", "In r²SCAN+rVV10 the crystal's bands meet or nearly do, so its step to the valence-band top is rough.", "The remaining notes are on the crystal's structure and ground state.", "In r²SCAN+rVV10, a gap as narrow as this crystal's is often half the real one, or less.", "Spin–orbit coupling takes the ground state's density of states at the Fermi level from 0.00 to 0.09 per eV per atom."]}, "run_times": {"this_property": ["Our DFT code, r²SCAN single point, 2 runs (6 atoms): 6 s (75 k-points) and 8 s (405 k-points) on 4 vCPUs (AMD EPYC).", "Our DFT code, r²SCAN single point with band energies, 4 runs (6 atoms, 196 k-points): from 8 s (bands at 12 k-points) to 12 s (bands at 77 k-points) on 4 vCPUs (AMD EPYC), summing to 36 s.", "Our DFT code, HSE06 single point with band energies, 2 runs (6 atoms, 108 k-points): 23 s (bands at 1 k-point) and 45 s (bands at 3 k-points) on 16 vCPUs (AMD EPYC).", "Our DFT code, r²SCAN DFPT Γ-point phonons, permittivity and Born charges with their ground state (6 atoms, 405 k-points, 1,372-point k-mesh for the density and further k-points of its own for the field's response): 2.2 min on 16 vCPUs (AMD EPYC).", "pydefect, finite-size charge corrections, 9 runs: 2 to 3 s each on 4 vCPUs, summing to 23 s.", "Its runs, timed or not, include those on the perfect crystal, and the semilocal search for the defect's structures."]}}